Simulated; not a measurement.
{"formula": "MgN2Cl2", "space_group": "C2/m", "property": "relaxed structure and formation energy", "method": {"name": "r²SCAN+rVV10", "program": "dft", "known_error": "On layered crystals in our tests, it missed measured formation enthalpies by 0.08 eV per atom and volumes by 1.9% on average. Its competing phases and elements may have used any of our builds. Put on one zero, their energies agreed within 0.13 meV per atom in nine of ten, but about one magnetic run in fifty ended in another state."}, "notes": ["A learned potential took the relaxation's first steps, and DFT finished it. No distortion of lower symmetry was looked for, except any that an order of spins or orbitals brings, so the crystal may be unstable against one.", "The hull is built from a list of measured and predicted phases of these elements, in the same method. Most of those were relaxed by a learned potential and then loosely by DFT, which in a few left the potential's cell as it was.", "The formation energy is relative to hcp Mg, N₂ molecules and Cl₂ molecules.", "Our list of phases has no other structure of this formula, so none was compared.", "The gap in r²SCAN+rVV10 is typically 20 to 30% too narrow, by our tests."], "structure": {"cell": {"a": 6.3, "b": 3.621, "c": 9.32, "beta": 96.66}, "sites": [["Mg", "2a", 0, 0, 0], ["N", "4i", 0.0486, 0, 0.4551], ["Cl", "4i", 0.3584, 0, 0.1475]], "relaxed_in": "r²SCAN+rVV10", "before_relaxation": {"source": "a calculated one from the Alexandria database", "space_group": "C2/m", "cell": {"a": 6.383, "b": 3.679, "c": 10.478, "beta": 93.01}, "sites": [["Mg", "2a", 0, 0, 0], ["N", "4i", 0.0328, 0, 0.4518], ["Cl", "4i", 0.3446, 0, 0.1309]]}}, "values": {"formation_energy_eV_per_atom": -1.352, "energy_above_hull_meV_per_atom": 4, "cohesive_energy_eV_per_atom": 4.16, "band_gap_eV": 6.06, "gap_is_direct": false, "least_direct_gap_eV": 6.2, "density_g_per_cm3": 1.94, "volume_Å3_per_atom": 21.12, "magnetic_order": "none", "dimensions_of_bonding": 2, "is_polar": false, "nearest_neighbours_Å": {"N–N": 1.09, "Mg–Cl": 2.5}, "neighbours": {"Mg": "6 Cl at 2.50 Å [MgCl₆ octahedron, angles 87 to 93°]", "N": "1 N at 1.09 Å", "Cl": "3 Mg at 2.50 Å"}, "shortest_distances_of_other_pairs_Å": {"Mg–Mg": 3.62}, "lowest_mixture_of_other_formulas": [{"formula": "MgCl2", "space_group": "R-3m", "share_of_atoms": 0.6, "formation_energy_eV_per_atom": -2.229, "structure_is_from": "the Materials Project"}, {"formula": "N2", "space_group": "P4_2/mnm", "share_of_atoms": 0.4, "formation_energy_eV_per_atom": -0.047, "structure_is_from": "the Materials Project"}], "energy_above_that_mixture_meV_per_atom": 4}, "notes_on_the_results": {"notes": ["Through its 6 Cl, Mg shares edges with 6 Mg. That count leaves out N.", "The strongest bonds, judged by their lengths, form layers and separate N₂ groups, and the shortest contact between those is N–N at 3.15 Å. That joins two of one kind of part, and not parts of different kinds.", "No moments survive from a start with parallel spins.", "The band gap is indirect, from Γ to the zone-boundary point k = (0.5, 0.5, −0.5). The least direct gap lies at Γ. Here k is in the reciprocal axes of the conventional cell."]}, "run_times": {"relaxation_and_ground_state": ["The learned potential PET-MAD, first guess at the structure, which DFT may not use (5 atoms): 18 s on 4 vCPUs (AMD EPYC).", "r²SCAN+rVV10 single point (5 atoms, 80 k-points, spin-polarised): 11 s on 4 vCPUs (Intel Xeon).", "r²SCAN+rVV10 relaxation, 2 runs (5 atoms): 9 s (98 k-points, 2 steps) and 13 s (80 k-points, 8 steps) on 4 vCPUs (Intel Xeon).", "r²SCAN+rVV10 relaxation (5 atoms, 360 k-points, 2 steps): 7 s on 16 vCPUs (Intel Xeon).", "r²SCAN+rVV10 single point with band energies, 2 runs (5 atoms, 98 k-points): 5 s (bands at 12 k-points) and 11 s (bands at 165 k-points) on 4 vCPUs (Intel Xeon).", "Together these used 6.3 vCPU-minutes."]}}